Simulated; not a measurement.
{"formula": "Bi3TeO7", "space_group": "C222_1", "property": "relaxed structure and formation energy", "method": {"name": "r²SCAN", "program": "dft", "known_error": "On oxides and halides in our tests, it missed measured formation enthalpies by 0.07 eV per atom and volumes by 1% on average. Its competing phases and elements may have used any of our builds. Put on one zero, their energies agreed within 0.13 meV per atom in nine of ten, but about one magnetic run in fifty ended in another state."}, "notes": ["The values with spin–orbit coupling rest on a further run, with no atom moved. All the others leave it out. In our tests on four compounds of Pb, formation energies lay 0.12 eV per atom below measured enthalpies on average without the coupling, and 0.03 below with it.", "The hull is built from a list of measured and predicted phases of these elements, in the same method. Most of those were relaxed by a learned potential and then loosely by DFT, which in a few left the potential's cell as it was.", "Without spin–orbit coupling, which lowers free atoms of Tl, Pb, Bi and Po, the cohesive energy is too high.", "The states at the Fermi level are averaged over about 0.1 eV.", "A label such as Bi1 counts that element's sites, in the structure's order.", "The formation energy is relative to rhombohedral Bi, trigonal Te and O₂ molecules.", "Our list of phases has no other structure of this formula, so none was compared."], "caution": "Some of these results are doubtful; see the notes after them.", "structure": {"cell": {"a": 7.931, "b": 10.955, "c": 7.758}, "sites": [["Bi", "4a", 0.0399, 0, 0], ["Bi", "8c", 0.2386, 0.2568, 0.7559], ["Te", "4a", 0.5036, 0, 0], ["O", "4b", 0, 0.1306, 0.25], ["O", "4b", 0, 0.5515, 0.25], ["O", "4b", 0, 0.8583, 0.25], ["O", "8c", 0.1711, 0.37, 0.0429], ["O", "8c", 0.2096, 0.3831, 0.4597]], "relaxed_in": "r²SCAN", "before_relaxation": {"source": "a calculated one from the Alexandria database", "space_group": "C222_1", "cell": {"a": 7.988, "b": 11.046, "c": 7.83}, "sites": [["Bi", "4a", 0.0397, 0, 0], ["Bi", "8c", 0.2379, 0.2592, 0.7564], ["Te", "4a", 0.5034, 0, 0], ["O", "4b", 0, 0.1296, 0.25], ["O", "4b", 0, 0.5541, 0.25], ["O", "4b", 0, 0.8584, 0.25], ["O", "8c", 0.1729, 0.3692, 0.0399], ["O", "8c", 0.2083, 0.3818, 0.4649]]}}, "values": {"formation_energy_eV_per_atom": -1.148, "energy_above_hull_meV_per_atom": 136, "cohesive_energy_eV_per_atom": 3.78, "band_gap_eV": 0.0, "states_at_fermi_level_per_eV_per_atom": 0.14, "unenhanced_sommerfeld_coefficient_mJ_per_K2_per_mol_of_atoms": 0.33, "density_g_per_cm3": 8.54, "volume_Å3_per_atom": 15.32, "magnetic_order": "none", "formation_energy_with_spin_orbit_eV_per_atom": -1.009, "band_gap_with_spin_orbit_eV": 0.0, "states_at_fermi_level_with_spin_orbit_per_eV_per_atom": 0.14, "dimensions_of_bonding": 3, "is_polar": false, "nearest_neighbours_Å": {"Te–O": 1.98, "Bi–O": 2.24}, "neighbours": {"Bi1": "6 O (2 at 2.38, 2 at 2.43 and 2 at 2.50 Å)", "Bi2": "7 O at 2.24 to 2.83 Å", "Te": "6 O (2 at 1.98, 2 at 2.02 and 2 at 2.14 Å) [TeO₆ octahedron, angles 76 to 95°]", "O1": "4 Bi (2 at 2.41 and 2 at 2.43 Å)", "O2": "2 Te at 2.02 Å (148° apart) and 2 Bi at 2.83 Å", "O3": "4 Bi (2 at 2.27 and 2 at 2.50 Å)", "O4": "1 Te at 1.98 Å and 2 Bi at 2.27 and 2.60 Å", "O5": "1 Te at 2.14 Å and 3 Bi (1 at 2.24, 1 at 2.38 and 1 at 2.69 Å)"}, "shortest_distances_of_other_pairs_Å": {"Bi–Bi": 3.74}, "lowest_mixture_of_other_formulas": [{"formula": "Bi6Te2O15", "space_group": "Pnma", "share_of_atoms": 0.523, "formation_energy_eV_per_atom": -1.293}, {"formula": "Bi2O2(TeO3)", "space_group": "Aem2", "share_of_atoms": 0.364, "formation_energy_eV_per_atom": -1.27, "structure_is_from": "the Materials Project"}, {"formula": "Bi2O3", "space_group": "P2_1/c", "share_of_atoms": 0.114, "formation_energy_eV_per_atom": -1.284, "structure_is_from": "the Materials Project"}], "energy_above_that_mixture_meV_per_atom": 136}, "notes_on_the_results": {"notes": ["A learned potential took the relaxation's first steps, and DFT finished it. Its relaxation looked for no distortion of lower symmetry, except any that an order of spins or orbitals brings. A separate calculation of its harmonic phonons, in the same method, gave an imaginary mode. That may mean that the crystal would distort at 0 K, but in a metal or a magnet it can also be only an error of that calculation. These values are for the structure as given.", "Through its 6 O, Bi1 shares edges with 6 Bi and 1 Te, and corners with 4 Bi (Bi–O–Bi 113 to 118°). Through its 7 O, Bi2 shares edges with 5 Bi and 2 Te, and corners with 3 Bi and 2 Te. Through its 6 O, Te shares edges with 5 Bi, and corners with 4 Bi and 2 Te (Te–O–Te 148°).", "No moments survive from a start with parallel spins.", "Its Fermi level lies about 0.5 eV above a gap of about 0.7 eV, with 2 electrons between them for every 22 atoms."]}, "run_times": {"relaxation_and_ground_state": ["The learned potential PET-MAD, first guess at the structure, which DFT may not use (22 atoms): 15 s on 4 vCPUs (AMD EPYC).", "r²SCAN single point, 3 runs (22 atoms): from 27 s (60 k-points, light settings) to 2.2 min (300 k-points) on 4 vCPUs, summing to 3.2 min.", "r²SCAN single point (22 atoms, 60 k-points, spin-polarised, light settings): 7 s on 16 vCPUs (AMD EPYC).", "r²SCAN relaxation, 2 runs (22 atoms): 74 s (60 k-points, 7 steps) and 1.9 min (128 k-points, 5 steps) on 4 vCPUs.", "r²SCAN single point with band energies (22 atoms, 144 k-points, bands at 133 k-points): 24 s on 16 vCPUs (AMD EPYC).", "r²SCAN single point with density of states (22 atoms, 64 k-points, 512-point k-mesh for the density of states): 83 s on 4 vCPUs (Intel Xeon 6975P-C).", "r²SCAN+SOC single point with density of states (22 atoms, 64 k-points, 512-point k-mesh for the density of states): 70 s on 16 vCPUs (AMD EPYC).", "Together these used 59 vCPU-minutes."]}}